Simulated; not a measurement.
{"property": "adsorption energy", "adsorbate": "HBr", "adsorbate_name": "hydrogen bromide", "adsorbate_formula": "HBr", "surface": "a free monolayer of h-BN", "series": ["Adsorption of the hydrides of Ge, As, Se and Br on a free monolayer of h-BN, changing the element", "Adsorption of the hydrogen halides on a free monolayer of h-BN, changing the halogen", "Adsorption of HBr on layered materials, changing the material"], "definition": "The energy of the slab with one adsorbate, less those of the relaxed clean slab and the free adsorbate, so that a negative one means binding. It has no zero-point, thermal or spin–orbit term.", "method": "Plane-wave PAW DFT, with a dipole correction and Gaussian smearing of 0.01 eV, extrapolated to none. r²SCAN+rVV10 relaxed the slabs at a cutoff of 570 eV with the Γ point. rev-vdW-DF2, RPBE-D3, HSE06-D3 and ωB97M-V are self-consistent single points on those structures, at 510 eV (570 for ωB97M-V). D3 is the dftd3 library's, with zero damping for RPBE and Becke–Johnson damping for HSE06. The free adsorbate is in a box, at Γ. The DFT code's cutoffs are the middle of a smooth edge, and its single points have its search for lower electronic states. The slab's runs have no spin, and that with the adsorbate was tested for a magnetic state.", "slab": "The sheet has the bulk crystal's lattice, and one atom is held so that it can't drift. Its cell has 25 B and 25 N, and one adsorbate on one side, which is 0.74 per nm².", "search": "The learned potential PET-MAD with D3 proposed poses from 80 starts and 24 further moves. DFT took a few steps in 6 trials, and went on to relax 2. The search was for the whole molecule, and didn't look for its reactions, whose products may lie much lower. Starts were put in contact, so a barrier may lie between the gas and a structure here.", "known_errors": "Against 9 measured energies of hydrocarbons, N₂ and CO on graphite or graphene, r²SCAN+rVV10 passed our check. It missed them by 0.01 eV on average (3% of their mean), and changes between like cases by 0.02 eV (7%). The other methods' errors in the energies were 6% in rev-vdW-DF2 and 6% in RPBE-D3. None of those adsorbates had Br, so this case counts as unchecked. In 76 adsorptions of molecules on silicon and, less often, its oxide and nitride, mostly weak ones, the mean differences from our values corrected to CCSD(T) were 8% (0.05 eV) for r²SCAN+rVV10, 10% for rev-vdW-DF2, 12% for ωB97M-V, 15% for RPBE-D3 and 17% for HSE06-D3. In 70 random cases, two searches that were at least as thorough as this one differed by over 0.05 eV in five (by up to 1.2 eV, or about 50%), and in a sixth only one of them found a minimum with the molecule whole. So a lower structure is missed in a few per cent or more. In 25 cases, 1.3 to 2 times the area moved the energy by 0.02 eV on average (1%), and 0.19 at most. In 27 cases on nine crystalline faces, a slab half as thick again moved it by 0.01 eV on average (1%) and 0.08 at most, but on rutile TiO₂(110) the thickness moved it by up to 0.3 eV (12%).", "adsorption_energy_eV": {"r²SCAN+rVV10": -0.2, "rev-vdW-DF2": -0.19, "RPBE-D3": -0.21, "HSE06-D3": -0.22, "ωB97M-V": -0.18}, "agreement": "The 5 functionals agree on the sign. They span 0.04 eV, or 20% of r²SCAN+rVV10's value.", "in_r²SCAN+rVV10": {"geometry": {"about": "A bond here is a distance within 0.4 Å of the sum of two covalent radii, or 0.3 Å with H.", "binding": "No atom of it is within bonding distance of the surface. It donates 1 hydrogen bond.", "hydrogen_bonds_ang": [{"adsorbate Br–H···N": 2.12}], "height_of_its_lowest_Br_over_the_outermost_B_and_N_ang": 3.57, "its_most_changed_bonds_free_and_adsorbed_ang": {"Br–H": [[1.418, 1.433]]}, "largest_move_in_the_slab_but_for_H_ang": {"N": 0.03}, "shortest_distance_to_its_periodic_images_ang": 12.43}, "parts_of_the_energy_eV": {"straining_the_slab": 0.01, "straining_the_adsorbate": 0.0, "joining_the_two_in_those_shapes": -0.21}, "rVV10's_term_within_the_whole_eV": -0.09, "bader_charges_e": {"net_on_the_adsorbate's_atoms": -0.04, "at_its_closest_bonds_before_and_after": {"adsorbate H": [0.13, 0.16], "surface N (which had bonds to 3 B)": [-2.31, -2.3]}}, "dipole_of_the_free_adsorbate_debye": 0.83, "shift_of_the_vacuum_level_on_adsorption_eV": 0.36, "vibrations": {"about": "Harmonic and unscaled. The slab is fixed. Modes against the surface are rough, and those under 100 cm⁻¹ aren't listed.", "free_per_cm": [2640], "adsorbed_per_cm": [2434, 338, 333], "change_of_zero_point_energy_on_adsorption_eV": 0.03}, "other_relaxed_structures": [{"binding": "No atom of it is within bonding distance of the surface, and it has no ordinary hydrogen bond.", "energy_from_the_same_zero_eV": -0.17}], "structure": {"about": "In Å, from the slab's nearest atom, with z along the outward normal.", "cell_ang": [[12.503, 0.0, 0.0], [-6.251, 10.828, 0.0], [0.0, 0.0, 17.0]], "adsorbate": ["Br 0.26 -0.13 3.54", "H 0.10 -0.05 2.12"], "nearest_atoms_of_the_slab": ["N 0.00 0.00 0.00", "B 1.26 0.73 -0.03", "B 0.00 -1.45 -0.03", "B -1.26 0.73 -0.02", "N 2.50 0.00 -0.03", "N 1.25 -2.17 -0.03", "N 1.25 2.17 -0.03", "N -1.25 -2.17 -0.03", "N -1.25 2.17 -0.02", "N -2.50 0.00 -0.02", "B 2.50 -1.44 -0.03", "B 0.00 2.89 -0.02", "B -2.50 -1.45 -0.02"]}}, "orbital_levels_from_the_vacuum_eV": {"about": "A thin slab's edges differ from a thick crystal's, and may be those of either face. An empty level within 1.2 eV of the vacuum is left out.", "r²SCAN+rVV10": {"clean_slab_over_the_whole_zone": {"highest_filled": -6.03}, "free_adsorbate": {"highest_filled": -7.74}, "clean_slab_on_the_mesh": {"highest_filled": -6.44}, "with_the_adsorbate_on_the_mesh": {"highest_filled": -6.78, "shares_of_those_on_the_adsorbate": [0.0]}}, "HSE06": {"clean_slab_over_the_whole_zone": {"highest_filled": -6.57}, "free_adsorbate": {"highest_filled": -8.37}, "clean_slab_on_the_mesh": {"highest_filled": -7.0}, "with_the_adsorbate_on_the_mesh": {"highest_filled": -7.34, "lowest_empty": -1.22, "shares_of_those_on_the_adsorbate": [0.0, 0.13]}}}, "runs_below": "They are those on the slab with its adsorbate, and any that ran out of memory. The references' had like inputs, and are left out with their warnings. The first steps were stopped after six on purpose, which the DFT code can call a failure.", "run_times": ["search for poses with the learned potential PET-MAD-S 1.6.0 and D3 (52 atoms): 336 s on 16 vCPUs (AMD EPYC).", "r²SCAN+rVV10 first steps from several poses in the DFT code, 2 runs (52 atoms): 73 to 137 s each on 8 vCPUs (AMD EPYC).", "r²SCAN+rVV10 relaxation, 2 runs (52 atoms): 17 to 19 s each on 8 vCPUs (AMD EPYC).", "r²SCAN+rVV10 forces at displaced structures, for vibrations, in the DFT code (52 atoms): 156 s on 8 vCPUs (AMD EPYC).", "r²SCAN+rVV10 single point, 2 runs (52 atoms): 43 to 76 s each on 8 vCPUs (AMD EPYC).", "rev-vdW-DF2 and RPBE single points (52 atoms): 17 s on 8 vCPUs (AMD EPYC).", "HSE06 single point (52 atoms): 16 s on one H200.", "ωB97M-V single point (52 atoms): 16 s on one H200."]}